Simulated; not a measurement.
{"formula": "KMoO3(IO3)", "space_group": "P2_1/c", "property": "core-level binding energy in X-ray photoemission", "of": {"line": "I 3d5/2"}, "method": {"name": "HSE06 without the valence electrons' spin–orbit coupling, with a core electron taken out of one atom in a supercell of 72 atoms, and the valence electrons relaxed (ΔSCF)", "program": "dft", "known_error": "In our tests without moments, this calculation in HSE06 put 15 measured lines of elements past Ti too low by 0.4 to 2.8 eV, so only differences between one element's crystals should be set against measurements."}, "notes": ["The hole leaves the supercell charged. The DFT code adds 0.55 eV for its periodic images, with the electrons' permittivity of 3.0 to 4.1 that it gives in r²SCAN.", "Counted from the valence band's top, an energy tells as much of that top as of the atom's charge, and a spectrum that is counted from the Fermi level would lie higher.", "The energies are the calculation's own, with no measured line to set their scale. In the supercell, the DFT code's search for a lower state of the electrons was off. Satellites, vibrations and surfaces are left out.", "The remaining notes are on the crystal's structure and ground state.", "In a wide-gap oxide of Ti, V, Nb, Ta, Mo or W, the gap in r²SCAN is typically 0 to 15% below the measured edge of absorption, by our tests."], "values": {"binding_energy_from_the_valence_band_top_eV": 618.0, "counted_from": "the valence band's top"}, "structure": {"cell": {"a": 7.536, "b": 7.497, "c": 10.77, "beta": 112.26}, "sites": [["K", "4e", 0.0847, 0.2302, 0.4259], ["Mo", "4e", 0.4889, 0.4984, 0.2199], ["I", "4e", 0.3092, 0.6756, 0.4552], ["O", "4e", 0.0651, 0.7145, 0.3519], ["O", "4e", 0.2703, 0.5473, 0.589], ["O", "4e", 0.268, 0.5693, 0.1011], ["O", "4e", 0.3487, 0.0259, 0.8678], ["O", "4e", 0.3555, 0.0505, 0.3566], ["O", "4e", 0.4717, 0.2421, 0.6981]], "relaxed_in": "r²SCAN", "starting_structure": "a calculated one from the Materials Project"}, "ground_state": {"method": "r²SCAN", "program": "dft", "energy_above_hull_meV_per_atom": 0, "magnetic_order": "none"}, "notes_on_the_results": {"notes": ["The same calculation in plain r²SCAN gives 621.24 eV. Part of that difference is the core's own, and alike in all of the element's crystals."]}, "run_times": {"this_property": ["HSE06 single point (36 atoms, 18 k-points): 46 s on 16 vCPUs (AMD EPYC).", "r²SCAN DFPT permittivity and Born charges with their ground state (36 atoms, 3×3×3 k-mesh, further k-points of its own for the field's response): 66 s on 16 vCPUs (AMD EPYC).", "pydefect, image-charge correction: 2 s on 4 vCPUs (AMD EPYC).", "HSE06 ΔSCF core-level binding energy from a ground state and a spin-polarised core-hole run (72 atoms, 9 k-points): 45 min on 32 vCPUs (Intel Xeon).", "r²SCAN single point (36 atoms, 18 k-points): 10 s on 4 vCPUs (AMD EPYC).", "r²SCAN ΔSCF core-level binding energy from a ground state and a spin-polarised core-hole run (72 atoms, 9 k-points): 3.5 min on 16 vCPUs (Intel Xeon).", "Together these used 25 vCPU-hours."]}}